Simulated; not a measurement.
{"what": "The least recoil energy that knocks MgF off a surface, as in sputtering and in the ion step of plasma atomic layer etching", "surface": "bare MgO(100), then modified (O replaced by 2 F: 8 in the cell, or 5.7 per nm²)", "kick": "It's given to the group MgF, led by its Mg, with ligands that it shared with its neighbours, along the outward normal. All its atoms get the same velocity, whereas a real collision usually hits one. Of a recoil of the Mg alone, only 56% would be the motion of the group as a whole, so its threshold could be quite different.", "series": "Other records change the material, its ending, the modifier, its coverage, the kicked atoms or the angle.", "method": "Born–Oppenheimer molecular dynamics in plane-wave PAW DFT, with r²SCAN in VASP, a cutoff of 400 eV and no dipole correction. It has Γ alone, Gaussian smearing of 0.08 eV, whose free energy it follows, and the PAW files F, Mg and O.", "search": "The kicked atoms are given one common velocity, and the rest start still, at 0 K. Velocity Verlet moves them on VASP's forces, with no thermostat and a time step that keeps each move under about 0.1 Å. As bonds stretch, the electrons are solved again from spin-polarised starts, and a lower state is taken. A trial near the threshold then goes back to about where that state became the lower. The energy that it still gains is added to the outward motion of the kicked atoms and their ligands. A trial ends once the leading atom has turned back, or has come clear, with whatever it carries, by 2.5 Å more than the covalent radii's sum and at least 4 Å, or by 0.8 Å less once it's over the whole slab and pulled by under 0.2 eV/Å. One that does neither in 1.6 ps or 700 steps, or that nears the slab's next image, counts as not leaving. One that is clear counts as leaving if it has energy to spare. That is its kinetic energy along the normal, less the binding that remains and the numerical drift of the total energy, of which a hot molecule, or one with atoms that weren't kicked, is charged only its rise's share. The binding comes from the slab and the fragment calculated apart, each neutral and as it stands. Kicks are tried until one that takes it off and one that doesn't lie within 6%. That assumes that a stronger kick never does less, which can fail where the atom runs into others or can take them with it. Where that seemed likely, a weaker kick was tried too.", "limits": "This is one site and one direction, and counts only the first flight. What leaves is taken to be neutral, and the electrons stay in their lowest state that was found. Their total spin is free to change, which a real flight may be too quick for, and would then cost more. There are no vibrations, which would spread the threshold, and no spin–orbit coupling, which would lower it for a heavy open-shell atom. It isn't the ion energy at which sputtering begins, since an ion passes on only part of its energy, and that has to be turned outwards.", "check_against_measurements": "Three thresholds in r²SCAN were checked against electron-beam damage. A threshold's largest part is the energy to free an atom, which was checked by 24 elements' cohesive energies, without zero-point or spin–orbit terms. In r²SCAN those are a mean of 0.36 eV (6%) off, and the differences between elements 0.51 eV (25%), of which 94% have the right sign. The three thresholds meet the marks that were set beforehand, and those differences miss theirs, of 20%. Neither check has a surface of this sort, so it's unchecked.", "slab": "Mg₄₈F₁₆O₄₀, over 141 Å². The slab was cut from the bulk crystal, with 3 planes, of which the lowest is held. Its back is bare and relaxed. The modified layer is the lowest, in r²SCAN+rVV10 in our DFT code, of those that learned potentials proposed after 33,312 trial structures. A plasma leaves a layer that is less ordered, and often thicker. Its lattice is r²SCAN+rVV10's, from our DFT code. Its free atoms were relaxed in r²SCAN in VASP, to a largest force of 0.03 eV/Å.", "threshold_in_r²SCAN": {"eV": 16.4, "between_eV": [15.97, 16.85], "found": "as the middle of those two kicks, to within 2.7%", "the_Mg_leaves_just_above_it_as": "MgF", "ratio_to_the_frozen_removal_energy": 1.63}, "the_kicked_atoms": {"about": "In r²SCAN, before the kick. Bonds are judged by distance, up to 1.25 times the covalent radii's sum, but none is counted between a compound's cations, and only one for an H on a non-metal. Bader's charges scatter by about 0.1 e between like atoms.", "kicked_mass_Da": 43.3, "depth_of_the_Mg_under_the_highest_atom_Å": 0.16, "bonds_to_the_rest_Å": {"Mg–O": [1.97], "Mg–F": [1.94, 1.95, 1.95], "F–Mg": [1.94, 2.23]}, "bonds_within_the_group_Å": {"Mg–F": [1.94]}, "Bader_charges_e": {"the_kicked_Mg": 1.69, "the_whole_group": 0.82, "mean_of_the_atoms_that_hold_it": {"F": -0.87, "Mg": 1.68, "O": -1.65}}, "the_slab's_gap_on_these_k_points_eV": 4.0}, "frozen_removal_energy": {"about": "The energy to take the kicked atoms far away with every atom frozen, theirs and the slab's, as single points on the r²SCAN structure. The slab and the free atoms are each neutral, and each the lowest that a few starting spins led to. The other methods start from r²SCAN's electronic states, and only rVV10 has long-range dispersion. Nothing relaxes, so it's more than a desorption energy.", "eV": {"r²SCAN": 10.09, "r²SCAN+rVV10": 10.27, "PBEsol": 9.5, "RPBE": 8.3, "HSE06": 10.1}, "the_methods": "agree that it costs energy", "spread_eV": 1.97, "spread_%_of_r²SCAN's": 19.6, "moments_in_r²SCAN_μB": {"free MgF": 1, "the slab that is left": 0.9}}, "trials_in_r²SCAN": [{"kick_eV": 11.8, "outcome": "the Mg turned back", "after_fs": 179, "steps_calculated": 99, "highest_rise_of_the_group's_centre_Å": 3.81, "drift_of_the_total_energy_%_of_the_kick": 0.2}, {"kick_eV": 14.42, "outcome": "the Mg turned back", "after_fs": 477, "steps_calculated": 219, "highest_rise_of_the_group's_centre_Å": 4.38, "drift_of_the_total_energy_%_of_the_kick": 2.5}, {"kick_eV": 15.97, "outcome": "the Mg turned back", "after_fs": 180, "steps_calculated": 120, "highest_rise_of_the_group's_centre_Å": 5.31, "gained_by_changes_of_spin_state_eV": 0.03, "drift_of_the_total_energy_%_of_the_kick": -0.4}, {"kick_eV": 16.85, "outcome": "MgF leaves", "after_fs": 139, "steps_calculated": 101, "highest_rise_of_the_group's_centre_Å": 6.17, "kinetic_energy_along_the_normal_eV": 0.81, "binding_that_remains_eV": 0.53, "spare_eV": 0.38, "gained_by_changes_of_spin_state_eV": 0.03, "drift_of_the_total_energy_%_of_the_kick": -0.8}, {"kick_eV": 18.02, "outcome": "MgF leaves", "after_fs": 115, "steps_calculated": 98, "highest_rise_of_the_group's_centre_Å": 6.38, "kinetic_energy_along_the_normal_eV": 2.88, "binding_that_remains_eV": 0.65, "spare_eV": 2.36, "gained_by_changes_of_spin_state_eV": 0.03, "drift_of_the_total_energy_%_of_the_kick": -1.0}], "the_slowest_flight_that_left": {"about": "In r²SCAN, after the kick of 16.85 eV. The rise, the kinetic energy and the pull are along the normal, for the centre of mass of the kicked atoms with any ligands that hung on them, less any that have broken away. Their moment is that within the PAW spheres, which hold only part of it.", "columns": ["fs", "rise_Å", "kinetic_energy_eV", "the_cell's_potential_energy_eV", "pull_back_eV_per_Å", "moment_μB"], "rows": [[6.25, 0.54, 15.95, 0.88, 2.65, 0.0], [12.56, 1.05, 14.27, 2.4, 3.76, 0.0], [18.97, 1.55, 12.29, 3.94, 4.2, 0.0], [25.47, 2.01, 10.43, 5.18, 3.79, 0.0], [33.14, 2.51, 8.66, 6.25, 3.2, 0.0], [41.96, 3.03, 7.09, 7.16, 2.84, 0.0], [50.87, 3.51, 5.8, 7.85, 2.7, 0.0], [61.46, 4.01, 4.48, 8.74, 2.6, 0.0], [73.65, 4.51, 3.21, 9.5, 2.43, 0.0], [89.45, 5.05, 2.0, 9.9, 2.01, 0.0], [108.72, 5.55, 1.2, 10.67, 1.18, 0.05], [131.62, 6.03, 0.85, 11.61, 0.33, 0.12]], "hardest_pull_eV_per_Å": 4.2, "at_a_rise_of_Å": 1.55, "as_MgF_comes_clear": {"angle_from_the_normal_deg": 34, "kinetic_energy_of_its_sideways_motion_eV": 0.35, "kinetic_energy_of_its_rotation_and_vibration_eV": 0.69, "kinetic_energy_of_the_slab_eV": 2.96, "largest_move_of_an_atom_of_the_slab_Å": 3.16}}, "tests_of_the_method": {"The frozen removal energy in r²SCAN on a shifted 2×2 mesh": {"eV": 10.1, "difference_eV": 0.01, "difference_%": 0.1}}, "structure": {"about": "In Å, with atoms counted from 0.", "cell": [[11.866, 0.0, 0.0], [0.0, 11.866, 0.0], [0.0, 0.0, 20.4]], "symbols": ["Mg", "Mg", "Mg", "Mg", "Mg", "Mg", "Mg", "Mg", "Mg", "Mg", "Mg", "Mg", "Mg", "Mg", "Mg", "Mg", "O", "O", "O", "O", "O", "O", "O", "O", "O", "O", "O", "O", "O", "O", "O", "O", "Mg", "Mg", "Mg", "Mg", "O", "O", "O", "O", "Mg", "Mg", "Mg", "Mg", "O", "O", "F", "F", "F", "F", "Mg", "Mg", "Mg", "Mg", "O", "O", "O", "O", "Mg", "Mg", "Mg", "Mg", "O", "O", "F", "F", "F", "F", "Mg", "Mg", "Mg", "Mg", "O", "O", "O", "O", "Mg", "Mg", "Mg", "Mg", "O", "O", "F", "F", "F", "F", "Mg", "Mg", "Mg", "Mg", "O", "O", "O", "O", "Mg", "Mg", "Mg", "Mg", "O", "O", "F", "F", "F", "F"], "positions": [[11.847, 11.859, 2.04], [11.847, 2.96, 2.04], [11.847, 5.926, 2.04], [11.847, 8.892, 2.04], [2.948, 11.859, 2.04], [2.948, 2.96, 2.04], [2.948, 5.926, 2.04], [2.948, 8.892, 2.04], [5.915, 11.859, 2.04], [5.915, 2.96, 2.04], [5.915, 5.926, 2.04], [5.915, 8.892, 2.04], [8.881, 11.859, 2.04], [8.881, 2.96, 2.04], [8.881, 5.926, 2.04], [8.881, 8.892, 2.04], [1.464, 1.476, 2.0], [1.464, 4.442, 2.0], [1.464, 7.408, 2.0], [1.464, 10.375, 2.0], [4.431, 1.476, 2.0], [4.431, 4.442, 2.0], [4.431, 7.408, 2.0], [4.431, 10.375, 2.0], [7.397, 1.476, 2.0], [7.397, 4.442, 2.0], [7.397, 7.408, 2.0], [7.397, 10.375, 2.0], [10.364, 1.476, 2.0], [10.364, 4.442, 2.0], [10.364, 7.408, 2.0], [10.364, 10.375, 2.0], [1.474, 1.476, 4.107], [4.52, 1.476, 4.139], [7.312, 1.476, 4.145], [10.351, 1.476, 4.087], [11.858, 11.859, 4.135], [2.936, 11.858, 4.168], [5.914, 11.858, 4.063], [8.878, 11.858, 4.133], [11.765, 11.858, 6.215], [2.948, 11.859, 6.212], [1.448, 10.375, 8.271], [8.972, 11.858, 6.156], [10.375, 1.475, 6.201], [13.301, 10.376, 6.302], [7.697, 10.375, 6.227], [2.716, 8.892, 8.331], [4.185, 13.342, 6.17], [0.21, 11.859, 8.423], [1.474, 4.443, 4.107], [4.52, 4.442, 4.139], [7.312, 4.442, 4.145], [10.351, 4.442, 4.087], [11.858, 14.825, 4.134], [2.936, 14.825, 4.168], [5.914, 14.824, 4.063], [8.878, 14.825, 4.133], [11.765, 14.824, 6.215], [2.948, 14.825, 6.212], [1.448, 13.342, 8.271], [8.972, 14.824, 6.156], [10.375, 4.442, 6.201], [13.301, 13.342, 6.302], [7.697, 13.341, 6.227], [2.716, 11.859, 8.331], [4.185, 16.308, 6.17], [0.211, 14.825, 8.426], [1.474, 7.409, 4.107], [4.52, 7.408, 4.139], [7.312, 7.408, 4.145], [10.352, 7.409, 4.087], [11.858, 17.791, 4.135], [2.936, 17.791, 4.168], [5.914, 17.791, 4.063], [8.878, 17.791, 4.133], [11.765, 17.79, 6.215], [2.948, 17.791, 6.212], [1.448, 16.308, 8.271], [8.972, 17.79, 6.156], [10.375, 7.408, 6.202], [13.301, 16.308, 6.302], [7.697, 16.307, 6.227], [2.716, 14.825, 8.33], [4.185, 19.274, 6.17], [0.21, 17.791, 8.423], [1.474, 10.375, 4.107], [4.52, 10.375, 4.139], [7.312, 10.375, 4.145], [10.352, 10.375, 4.087], [11.858, 20.758, 4.135], [2.936, 20.758, 4.168], [5.914, 20.757, 4.063], [8.878, 20.758, 4.133], [11.765, 20.757, 6.215], [2.948, 20.758, 6.212], [1.447, 19.274, 8.271], [8.972, 20.757, 6.156], [10.375, 10.375, 6.201], [13.301, 19.275, 6.302], [7.697, 19.274, 6.227], [2.716, 17.791, 8.331], [4.185, 22.241, 6.17], [0.21, 20.758, 8.423]], "held_atoms": [0, 1, 2, 3, 4, 5, 6, 7, 8, 9, 10, 11, 12, 13, 14, 15, 16, 17, 18, 19, 20, 21, 22, 23, 24, 25, 26, 27, 28, 29, 30, 31], "kicked_atoms": [42, 49], "direction_of_the_kick": [0, 0, 1], "moves_of_over_0.2_Å_by_the_end_of_the_trial_at_16.85_eV": {"Mg 42": [0.02, 0.53, 6.12], "F 47": [0.18, -0.42, 0.07], "F 49": [2.15, -2.6, 6.23], "Mg 59": [-0.04, 0.02, 0.2], "Mg 60": [-0.02, 0.04, 0.69], "O 63": [-0.04, -0.14, 0.41], "F 65": [-1.93, 1.08, 2.26], "F 67": [0.1, 0.06, 0.23], "Mg 76": [0.01, 0.14, 0.29], "Mg 77": [-0.05, 0.13, 0.3], "Mg 78": [-0.03, 0.09, 0.18], "F 85": [-0.05, 0.15, 0.2], "Mg 95": [-0.07, 0.0, 0.51], "Mg 96": [-0.13, 0.36, 0.97], "F 101": [-0.01, -0.08, 0.25], "F 103": [0.35, -0.63, 2.38]}}, "run_times": ["r²SCAN relaxation in VASP (104 atoms): 355 s on 32 vCPUs (AMD EPYC).", "single point in VASP (r²SCAN), 6 runs (102 to 104 atoms): 76 to 1,636 s each on 32 vCPUs (AMD EPYC, Intel Xeon).", "single points of a free atom or molecule in VASP, in several spin states (r²SCAN), 3 runs (2 atoms): 68 to 84 s each on 16 vCPUs (AMD EPYC).", "a leg of a r²SCAN trajectory in VASP, 13 runs (104 atoms): 1,597 to 4,774 s each on 32 vCPUs (AMD EPYC, Intel Xeon).", "single points in VASP (r²SCAN, r²SCAN+rVV10, PBEsol, RPBE), 2 runs (102 to 104 atoms): 115 to 689 s each on 32 vCPUs (Intel Xeon).", "single points of a free atom or molecule in VASP, in several spin states (r²SCAN, r²SCAN+rVV10, PBEsol, RPBE) (2 atoms): 117 s on 16 vCPUs (Intel Xeon).", "r²SCAN single point in VASP, with Bader's charges by critic2 (104 atoms): 78 s on 32 vCPUs (AMD EPYC).", "single points in VASP (r²SCAN, HSE06), 2 runs (102 to 104 atoms): 319 to 986 s each on 32 vCPUs (AMD EPYC, Intel Xeon).", "single points of a free atom or molecule in VASP, in several spin states (r²SCAN, HSE06) (2 atoms): 173 s on 16 vCPUs (AMD EPYC)."]}